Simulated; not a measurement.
{"formula": "Tl5Se2I", "space_group": "I4/mcm", "property": "lattice thermal conductivity", "of": {"temperature_K": 600}, "method": {"name": "the phonons' Boltzmann equation with three-phonon, four-phonon and isotope scattering, and wave-like tunnelling between branches, on forces from r²SCAN+rVV10", "program": "The DFT code, phono3py 4.13 and FourPhonon 1.3, with our own scripts for the force constants", "known_error": "In our tests near 300 K, some in PBEsol, crystals that were too anharmonic for this method or had imaginary modes came out at 0.3 to 4 times the measured value."}, "notes": ["The crystal is taken as perfectly ordered, and any mixing of its elements on one kind of site, as in a solid solution, would usually lower the conductivity, and greatly if their masses differ widely.", "An element's sites are numbered in the order in which the structure lists them.", "Wavevectors q are in the reciprocal axes of the conventional cell.", "The vibrations are calculated without spin–orbit coupling, which can shift them with such heavy atoms.", "The remaining notes are on the crystal's structure and ground state.", "Without spin–orbit coupling, a narrow gap in r²SCAN+rVV10 of a compound of Sb, Te, Hg or Tl can be too wide as well as too narrow.", "With spin–orbit coupling a gap in r²SCAN+rVV10 is usually too narrow, so it needn't be nearer the real one than the gap without."], "caution": "Some of these results are doubtful; see the notes after them.", "structure": {"cell": {"a": 8.671, "c": 13.521}, "sites": [["Tl", "4c", 0, 0, 0], ["Tl", "16l", 0.1436, 0.6436, 0.1399], ["Se", "8h", 0.3385, 0.8385, 0], ["I", "4a", 0, 0, 0.25]], "relaxed_in": "r²SCAN+rVV10", "starting_structure": "a calculated one from the Materials Project"}, "values": {"conductivity_W_per_m_K": null}, "ground_state": {"method": "r²SCAN+rVV10", "program": "dft", "energy_above_hull_meV_per_atom": 0, "magnetic_order": "none"}, "notes_on_the_results": {"notes": ["The conductivity isn't settled, since in displacements as large as thermal motion's at 600 K the cubic forces are 42.7% of the harmonic ones, and we trust force constants of the lattice at rest only up to 30%. The fitted force constants give no imaginary phonon.", "Its phonons' widths are on average 25.6% of their frequencies, counting none as over 100%, where we trust this perturbation theory only up to 8%. Without four-phonon scattering, whose calculated rates are unsure once they are so high, the mean width would be 17.0%. The solution itself came to 0.25 W/(m K), as a mean over directions. That and the figures below may be far off, and count as no values. In our tests, crystals that were too anharmonic mostly came out at 0.4 to 0.9 times their measured conductivities, but CuI at 4 times. The force constants were fitted to the forces in 68 randomly displaced supercells, with Born charges found by perturbation theory with r²SCAN.", "By direction, the solution came to 0.27 W/(m K) in the plane of a and b, and 0.23 along c.", "The heat capacity is 1.30 MJ/(m³ K). In displacements as large as classical thermal motion's, the cubic forces are 43% of the harmonic ones. The strongest bonds set that figure, which says little of a loosely held atom. Over all the modes, most of which carry little heat, the phonons' widths are on average 25.6% of their frequencies, and would be 17.0% without four-phonon scattering. Four-phonon collisions make 27% of the scattering of those that carry the heat.", "Half of the heat is carried by phonons below 19 cm⁻¹, and nine tenths below 54, in a spectrum that reaches 136. Half is carried by free paths of over 2.8 nm, in modes that hold 0.89% of the heat capacity. Half is carried by phonons that are faster than 1.0 km/s, and half by those that live longer than 2.7 ps. These medians follow whichever modes still carry the heat, so more scattering can raise them.", "By frequency, in steps of 10 cm⁻¹ from zero, the shares of the heat are 22, 32, 19, 8, 6, 5, 2 and 1%, with 5% above 80. By branch, counted from the lowest at each wavevector, the first 6 carry 18, 22, 26, 4, 2 and 1%, and the other 42 together 27%.", "These are the 8 modes with the largest shares of the heat on this mesh of 490 wavevectors, each with its number of equivalent wavevectors, its frequency, speed and lifetime, and their joint share: branch 3 at q = (1/7, 0, 0), ×4, 13 cm⁻¹, 2.2 km/s, 7.0 ps, 4.5%; branch 2 at q = (1/7, 0, 0), ×4, 7 cm⁻¹, 1.3 km/s, 19 ps, 4.0%; branch 3 at q = (1/7, 0, 1/5), ×8, 15 cm⁻¹, 2.0 km/s, 4.8 ps, 3.9%; branch 2 at q = (1/7, 0, 1/5), ×8, 9 cm⁻¹, 1.2 km/s, 12 ps, 3.7%; branch 1 at q = (1/7, 0, 0), ×4, 6 cm⁻¹, 1.1 km/s, 24 ps, 3.6%; branch 3 at q = (1/7, 1/7, 1/5), ×8, 20 cm⁻¹, 2.1 km/s, 4.0 ps, 3.4%; branch 3 at q = (1/7, 1/7, 0), ×4, 19 cm⁻¹, 2.3 km/s, 5.5 ps, 3.1%; branch 3 at q = (0, 0, 1/5), ×2, 9 cm⁻¹, 1.6 km/s, 16 ps, 2.2%. The modes nearest Γ also stand for the longer waves that the mesh misses, so their shares, and those of the lowest frequencies, depend on the mesh. The four-phonon rates are sampled at random, so the lifetime and share of a mode that is scattered mostly that way can be far off.", "It would be 16% higher without four-phonon scattering, the same with one isotope of each element, and the same by relaxation times. Tunnelling between modes gives 60% of it, or 0.15 W/(m K), which is left out of the shares of the heat above. Our own correction for the longest sound waves, which phono3py's mesh samples poorly, gives 6% of the conductivity. In grains of 100 nm, whose walls scatter every phonon, it is 0.24 W/(m K), or 96% as much. That includes 0.15 W/(m K) of tunnelling, which was calculated again with the walls' scattering added to the modes' widths. Of the heat in those grains, tunnelling aside, half is carried below 20 cm⁻¹ and nine tenths below 55, and the lowest three branches carry 64%. With tunnelling, the conductivity within such a grain is 0.26 W/(m K) along a, 0.26 along b and 0.22 along c. Tunnelling isn't calculated again for the mean values without four-phonon scattering and with one isotope of each element, but is held at 0.15 W/(m K).", "By the fitted force constants, the lowest optical mode at Γ is 26 cm⁻¹, moving the atoms mostly along c, with 70% of its kinetic energy on Tl (46% on Tl1 and 24% on Tl2) and 28% on I; and the lowest mode of the waves that double the cell, at q = (1/2, 1/2, 0), is 17 cm⁻¹, moving the atoms mostly perpendicular to c, with 78% of its kinetic energy on Tl (51% on Tl2 and 27% on Tl1) and 12% on I. Under 40 cm⁻¹ the fit can be off by tens of cm⁻¹, and can hide a weak instability. A mode can be low because its atoms are heavy, so these shares needn't show which atom is held most loosely.", "At 600 K its phonons are strongly damped. Heat then also shifts their frequencies, which is left out, and can change the value by a third or more.", "A separate calculation of its harmonic spectrum, by frozen waves, found no imaginary mode at its own wavevectors."]}, "run_times": {"this_property": ["Drawing of randomly displaced supercells: 1 s on 4 vCPUs (AMD EPYC).", "r²SCAN+rVV10 single point, 72 runs: from 11 s (48 atoms, 4 k-points) to 73 s (80 atoms, 12 k-points) on 16 vCPUs, summing to 33 min.", "r²SCAN DFPT permittivity and Born charges with their ground state (16 atoms, 75 k-points, further k-points of its own for the field's response): 92 s on 16 vCPUs (AMD EPYC).", "phono3py and FourPhonon, phonon Boltzmann transport with three-phonon scattering and randomly sampled four-phonon processes, after a fit of force constants to given forces (16 atoms, 490 three-phonon q-points): 4.5 min on 16 vCPUs (Intel Xeon).", "Together these used 10 vCPU-hours."]}}